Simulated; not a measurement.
{"formula": "Na4LiCe3Se8", "space_group": "R-3m", "property": "Bader charges", "method": {"name": "r²SCAN+rVV10, with Bader's analysis of the density", "program": "our DFT code", "known_error": "In our tests on over 100 crystals, our DFT code's and VASP's mean charges of an element differed by 0.01 e in the median, and by about 0.3 e at most, in perchlorates, where our DFT code's match a calculation with all the electrons."}, "notes": ["A Bader charge is not an oxidation state: in a salt it's usually smaller, and in an alloy it also counts how the atoms share the space.", "Our own script averages the atoms' charges, and gives any maximum of the density on a bond between two like atoms of a non-metal or metalloid to those atoms.", "Electrons between the atoms, as in an electride, count as an atom's unless the density has a maximum there.", "The remaining notes are on the crystal's structure and ground state.", "r²SCAN leaves the 4f electron of trivalent Ce at the Fermi level, which can make an insulator a metal. A partly filled 4f shell has several states in r²SCAN, and a calculation can end in one that is up to 0.1 eV per atom above the lowest.", "r²SCAN+rVV10 can give a metal moments that are too large, or that the real one lacks, and can choose the wrong order."], "caution": "The crystal's structure or ground state is in some doubt; see the notes after the results.", "structure": {"cell": {"a": 8.367, "c": 20.356}, "sites": [["Na", "3a", 0, 0, 0], ["Na", "9e", 0.5, 0, 0], ["Li", "3b", 0, 0, 0.5], ["Ce", "9d", 0.5, 0, 0.5], ["Se", "6c", 0, 0, 0.2471], ["Se", "18h", 0.1649, 0.8351, 0.09]], "relaxed_in": "r²SCAN+rVV10", "starting_structure": "a calculated one from the Alexandria database"}, "values": {"mean_charges_e": {"Na": 0.86, "Li": 0.91, "Ce": 1.85, "Se": -1.24}, "mean_basin_volumes_Å3": {"Na": 9.6, "Li": 4.3, "Ce": 19.8, "Se": 38.7}}, "ground_state": {"method": "r²SCAN+rVV10", "program": "our DFT code", "energy_above_hull_meV_per_atom": 23, "magnetic_order": "ferromagnetic", "kind_of_order_is_decided_in_this_method": false}, "notes_on_the_results": {"notes": ["The remaining notes are on the crystal's structure and ground state.", "The magnetic order is undecided, since the lowest states are too close to rank with confidence.", "The ground state's Fermi level lies less than 0.1 eV above a gap of about 0.6 eV, with 1 electron between them for every 16 atoms, and less than 0.1 eV below a gap of about 0.4 eV, with 2 holes between them for every 16 atoms."]}, "run_times": {"this_property": ["Our DFT code, r²SCAN+rVV10 single point with Bader charges (16 atoms, 8×8×8 k-mesh, spin-polarised): 10 min on 16 vCPUs (Intel Xeon)."]}}